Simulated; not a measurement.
{"formula": "Mg3CdTe4", "space_group": "P-43m", "property": "a dopant's or impurity's charge states, levels and formation energy", "of": {"defect": "Li on Mg's site"}, "series": ["Guests on Mg's site in Mg3CdTe4 (P-43m)", "Li on Mg's site in different crystals"], "results": {"r²SCAN+rVV10": {"method": {"name": "r²SCAN+rVV10 supercell at one k-point, searched from several starting structures in PBEsol, corrected for its size, and set against HSE06's band edges, with the energies of the states that are stable or nearly so from a larger supercell of 96 atoms", "program": "VASP 6.6.1 for the supercells and the alignment of the band edges, and our DFT code for the host's permittivities, gap in HSE06 and competing phases, with our own scripts for the search, the relaxations and the size correction", "known_error": "As it's run here, 23 levels of single acceptors were 0.20 eV from measured ones on average, or 48% of their mean depth, and mostly too deep. It gave no value for 1 more, which may be the harder ones. The tests of the method as it's run here weren't blind: the calculation, and our rules for which values count, were refined after results on those cases had been seen, though nothing was fitted to them. With earlier builds and no larger supercell, a blind test missed our pass mark on 15 acceptors, whose depths were 0.20 eV from measured ones on average (75% of the mean depth), and mostly too large. Localised holes have come out as much as 0.8 eV too deep, which for Zn in Ga₂O₃ was 108% of the measured depth. Formation energies were checked only for 8 interstitial 3d metals in Si, and were 0.43 eV (16%) from measured ones on average, and mostly too low.", "formation_energies": "They are VASP's, all raised by 0.01 eV, which is our DFT code's difference from it on single points at a charge of −1, each with its own elements. That is because VASP's PAW files here are lighter."}, "values": {"host_band_gap_in_HSE06_eV": 2.75, "stable_charges": [1, 0, -1], "transition_levels": [{"charges": "+1/0", "above_valence_band_eV": null, "below_conduction_band_eV": null}, {"charges": "0/-1", "rests_on": "the carrier's orbital in the distorted cell without it, which avoids self-interaction", "above_valence_band_eV": 0.58, "below_conduction_band_eV": 2.18, "kind": "hole localised at the defect"}], "formation_energy_with_fermi_level_at_valence_band_top_eV": {"+1": 1.01, "0": 1.08, "-1": 1.65}, "formation_energy_with_fermi_level_in_mid_gap_eV": 0.28, "growth_for_these_energies": {"favours_the_defect": "most", "chemical_potentials_from_elements_at_0_K_eV": {"Li": -1.72, "Mg": -1.96}, "in_equilibrium_with": ["solid MgTe₂ from the Materials Project", "solid MgTe from the Materials Project", "solid Li₂Te from the Materials Project"]}, "unpaired_electrons": {"+1": 0, "0": 1, "-1": 0}, "capture_of_a_carrier": {"charge_before": 0, "captures": "electron", "zero_phonon_line_eV": 2.18, "mean_phonon_energy_meV": 22, "huang_rhys_factor": 25.6, "classical_barrier_to_nonradiative_capture_eV": 1.2, "emission_peak_if_radiative_eV": 1.63}}, "bader_charges": {"method": "Bader's partition of r²SCAN+rVV10's density in our DFT code, on VASP's structures and spins, in units of e. They are usually much smaller than formal charges.", "by_the_cell's_charge": {"+1": {"guest": 0.87, "atom_that_it_replaces": 1.6, "nearest_neighbours": [{"element": "Te", "count": 4, "mean_charge": -1.07, "in_the_perfect_crystal": -1.36}]}, "−1": {"guest": 0.87, "atom_that_it_replaces": 1.6, "nearest_neighbours": [{"element": "Te", "count": 4, "mean_charge": -1.31, "in_the_perfect_crystal": -1.36}]}}}, "second_code": {"method": "Our DFT code repeated the stable states in r²SCAN+rVV10 as single points on VASP's structures and spins, with its own PAW files and its own energies of the elements. It then searched each for a lower electronic state, with the spin free and the atoms held. The structures, the band edges, any change in a larger supercell and any hydrogen-like estimate are taken from the first calculation, so those aren't checked. For a localised carrier only the closed shell at its structure was repeated, since its energy is taken from that.", "levels_above_valence_band": {"(0/−1)": {"VASP_eV": 0.58, "dft_eV": 0.58, "difference_as_percent_of_the_gap": 0.0}}, "formation_energy_from_the_elements_in_mid_gap": {"VASP_eV": 0.51, "dft_eV": 0.52, "difference_as_percent": 1.4}, "search_by_charge": {"+1": "It found no state more than 0.05 eV lower.", "−1": "It found no state more than 0.05 eV lower."}}}, "HSE06": {"method": {"name": "HSE06 supercell at one k-point, with the atoms relaxed from where r²SCAN+rVV10 left them after a search in PBEsol, and corrected for its size, with r²SCAN+rVV10's changes of energy in a larger supercell of 96 atoms", "program": "Our DFT code, after the semilocal runs in VASP 6.6.1, with our own scripts for the search, the relaxations and the size correction", "known_error": "As it's run here, 22 levels of single acceptors were 0.12 eV from measured ones on average, or 29% of their mean depth. It gave no value for 2 more, which may be the harder ones. The tests of the method as it's run here weren't blind: the calculation, and our rules for which values count, were refined after results on those cases had been seen, though nothing was fitted to them. It usually binds a localised hole less deeply than the study in r²SCAN does."}, "values": {"host_band_gap_eV": 2.75, "stable_charges": [1, -1], "transition_levels": [{"charges": "+1/-1", "below_conduction_band_eV": 2.34}]}}, "DD-RSH-CAM": {"method": {"name": "DD-RSH-CAM supercell at one k-point, with the atoms relaxed from where r²SCAN+rVV10 left them after a search in PBEsol, and corrected for its size, with r²SCAN+rVV10's changes of energy in a larger supercell of 96 atoms", "program": "Our DFT code, after the semilocal runs in VASP 6.6.1, with our own scripts for the search, the relaxations and the size correction", "known_error": "As it's run here, 20 levels of single acceptors were 0.53 eV from measured ones on average, or 122% of their mean depth, and mostly too deep. We count that as a miss. It gave no value for 4 more, which may be the harder ones. The tests of the method as it's run here weren't blind: the calculation, and our rules for which values count, were refined after results on those cases had been seen, though nothing was fitted to them. Localised holes have come out over 1 eV too deep, which for Li in MgO is over 150% of the measured depth."}, "values": {"host_band_gap_eV": 3.36, "stable_charges": [1, -1], "transition_levels": [{"charges": "+1/-1", "above_valence_band_eV": 0.69, "below_conduction_band_eV": 2.66}]}}}, "formation_energy_from_the_elements_in_mid_gap": {"about": "The guest comes from its element at 0 K, and any atom that it replaces returns to its own, so no compound limits their chemical potentials. The Fermi level is in the middle of HSE06's gap, and each method has its own lowest charge there. The elements have r²SCAN's structures and magnetic orders in each method, but for weak moments and moves worth under 0.05 eV, and any change that r²SCAN found in a larger supercell is added in each. Unless it's noted otherwise, the r²SCAN and rev-vdW-DF2 values are VASP's, shifted by our DFT code's difference from it on single points in r²SCAN. The HSE06 value comes from the same code and supercells as its levels, with no dispersion forces. The rev-vdW-DF2 value comes from single points in VASP on r²SCAN's structures and spins, at each charge within 0.5 eV of the lowest in r²SCAN. HSE06's and rev-vdW-DF2's formation energies haven't been checked against measurements.", "r²SCAN+rVV10": {"program": "VASP, shifted towards our DFT code", "charge": -1, "energy_eV": 0.52}, "HSE06": {"program": "our DFT code", "charge": -1, "energy_eV": 0.49, "by_charge_with_fermi_level_at_valence_band_top_eV": {"+1": 1.03, "−1": 1.86}}, "rev-vdW-DF2": {"program": "VASP, shifted towards our DFT code", "charge": -1}}, "explaining_quantities": {"about": "These are for the first supercell, and the charges that came out stable, except those whose energy is only an estimate. Each functional relaxes from the last one's structure, and stops once it's predicted to gain under 8 meV more (16 in r²SCAN, after its first step), so distances may be a few hundredths of an Å off its own minimum, or still the last one's. One k-point can split bonds that should be equal, by as much as 6% for a soft centre in a narrow gap, and so a splitting of that size doesn't show a real distortion. A guest's move off its site may be false too. Orbitals are Kohn–Sham ones at the supercell's one k-point, which misses the band edges, and count from that functional's own valence-band top with no correction for the cell's charge, so they aren't transition levels. The nearest atoms needn't all be bonded.", "host_band_edges_on_r²SCAN+rVV10's_structure_with_the_mean_potentials_aligned": {"r²SCAN+rVV10": {"valence_band_top_eV": 0.0}, "HSE06": {"valence_band_top_eV": -0.29, "conduction_band_bottom_eV": 2.46}}, "host_static_permittivity_in_r²SCAN_principal_values": [7.9, 7.9, 7.9], "r²SCAN+rVV10": {"moments_and_shares": "within VASP's atomic spheres", "nearest_atoms_of_the_replaced_atom_Å": {"Te": [2.79, 2.79, 2.78, 2.79]}, "by_charge": {"+1": {"nearest_atoms_Å": {"Te": [2.61, 2.61, 2.77, 2.8]}, "largest_move_of_a_host_atom_Å": 0.86, "the_cell's_moment_μB": 0, "highest_filled_orbital": {"eV": -0.19, "percent_on_the_guest": 3}, "lowest_empty_orbital": {"eV": 1.39, "percent_on_the_guest": 0}}, "0": {"nearest_atoms_Å": {"Te": [2.67, 2.68, 2.69, 3.34]}, "guest_off_its_site_Å": 0.22, "largest_move_of_a_host_atom_Å": 0.34, "percent_of_the_trapped_carrier_on_the_guest": 1}, "-1": {"no_atom_moved_in_this_functional": true, "nearest_atoms_Å": {"Te": [2.72, 2.72, 2.73, 2.73]}, "guest_off_its_site_Å": 0.02, "largest_move_of_a_host_atom_Å": 0.07, "the_cell's_moment_μB": 0, "highest_filled_orbital": {"eV": -0.05, "percent_on_the_guest": 2}, "lowest_empty_orbital": {"eV": 3.23, "percent_on_the_guest": 0}}}}, "HSE06": {"moments_and_shares": "Hirshfeld's and Voronoi's, in our DFT code", "nearest_atoms_of_the_replaced_atom_Å": {"Te": [2.79, 2.79, 2.78, 2.79]}, "by_charge": {"+1": {"nearest_atoms_Å": {"Te": [2.6, 2.61, 2.77, 2.79]}, "largest_move_of_a_host_atom_Å": 0.89, "the_cell's_moment_μB": 0, "highest_filled_orbital": {"eV": -0.22, "percent_on_the_guest": 5}, "lowest_empty_orbital": {"eV": 2.13, "percent_on_the_guest": 1}}, "-1": {"no_atom_moved_in_this_functional": true, "nearest_atoms_Å": {"Te": [2.72, 2.72, 2.73, 2.73]}, "guest_off_its_site_Å": 0.02, "largest_move_of_a_host_atom_Å": 0.07, "the_cell's_moment_μB": 0, "highest_filled_orbital": {"eV": -0.08, "percent_on_the_guest": 4}, "lowest_empty_orbital": {"eV": 3.67, "percent_on_the_guest": 1}}}}, "DD-RSH-CAM": {"moments_and_shares": "Hirshfeld's and Voronoi's, in our DFT code", "nearest_atoms_of_the_replaced_atom_Å": {"Te": [2.78, 2.78, 2.78, 2.78]}, "by_charge": {"+1": {"nearest_atoms_Å": {"Te": [2.6, 2.61, 2.77, 2.8]}, "largest_move_of_a_host_atom_Å": 0.89, "the_cell's_moment_μB": 0, "highest_filled_orbital": {"eV": -0.22, "percent_on_the_guest": 5}, "lowest_empty_orbital": {"eV": 2.68, "percent_on_the_guest": 1}}, "-1": {"no_atom_moved_in_this_functional": true, "nearest_atoms_Å": {"Te": [2.72, 2.72, 2.72, 2.73]}, "guest_off_its_site_Å": 0.02, "largest_move_of_a_host_atom_Å": 0.07, "the_cell's_moment_μB": 0, "highest_filled_orbital": {"eV": -0.08, "percent_on_the_guest": 5}, "lowest_empty_orbital": {"eV": 4.31, "percent_on_the_guest": 1}}}}}, "structure": {"host": {"relaxed_in": "r²SCAN+rVV10", "relaxed_by": "our DFT code", "cell": {"a": 6.458}, "sites": [["Mg", "3c", 0, 0.5, 0.5], ["Cd", "1a", 0, 0, 0], ["Te", "4e", 0.2529, 0.2529, 0.2529]], "starting_structure": "an ordered model of a disordered alloy, made by putting other elements into a structure from the Materials Project or the Crystallography Open Database and relaxing it with the learned potential PET-OMat"}, "defect_in_r²SCAN+rVV10": {"supercell_vectors_Å": [[6.458, -6.458, 6.458], [6.458, -6.458, -6.458], [6.458, 12.917, 0.0]], "the_16_nearest_atoms_from_the_guest_by_charge_Å": {"+1": [["Te", -1.18, -1.67, 1.62], ["Te", -1.2, 1.62, -1.66], ["Te", 2.41, 0.96, 0.97], ["Te", 2.36, -1.05, -1.06], ["Mg", -2.71, -0.06, 3.2], ["Mg", -2.71, -3.22, -0.03], ["Mg", -2.75, 0.03, -3.26], ["Mg", -2.77, 3.24, -0.13], ["Cd", 0.63, 3.08, -3.15], ["Cd", 0.47, -3.26, 3.19], ["Te", -4.27, 1.57, 1.54], ["Te", -4.29, -1.64, -1.66], ["Mg", 3.82, -3.2, 0.16], ["Mg", 3.92, -0.22, 3.09], ["Cd", 0.18, 3.54, 3.55], ["Mg", 3.96, 3.08, -0.17]], "0": [["Te", -1.49, 1.43, -1.7], ["Te", -1.47, -1.73, 1.43], ["Te", 1.79, 1.4, 1.42], ["Te", 1.93, -1.94, -1.92], ["Cd", 0.2, 3.03, 3.05], ["Mg", -3.05, -0.18, 3.08], ["Mg", -3.08, 3.08, -0.17], ["Cd", 0.08, 3.09, -3.31], ["Mg", -3.12, -0.1, -3.31], ["Cd", 0.09, -3.33, 3.1], ["Mg", -3.11, -3.35, -0.07], ["Mg", 3.35, 3.11, -0.08], ["Mg", 3.35, -0.11, 3.12], ["Mg", 3.42, -0.03, -3.4], ["Mg", 3.44, -3.43, -0.03], ["Cd", -0.01, -3.45, -3.42]], "-1": [["Te", -1.61, 1.54, -1.56], ["Te", 1.62, 1.54, 1.56], ["Te", 1.6, -1.57, -1.56], ["Te", -1.61, -1.57, 1.55], ["Cd", 0.03, 3.17, 3.19], ["Cd", -0.04, -3.2, 3.18], ["Cd", -0.06, 3.18, -3.21], ["Mg", 3.2, 3.19, 0.03], ["Mg", -3.22, 3.18, -0.05], ["Mg", 3.2, 0.01, 3.21], ["Mg", -3.2, -0.05, 3.2], ["Mg", 3.2, -0.06, -3.22], ["Mg", 3.2, -3.22, -0.04], ["Mg", -3.21, 0.03, -3.22], ["Mg", -3.2, -3.22, 0.03], ["Cd", 0.06, -3.22, -3.21]]}}}, "notes": {"on all the methods": ["Charges from +3 to −1 were calculated, in a supercell of 48 atoms whose images lie 11.2 Å apart. There, at one mean-value k-point, away from Γ, VASP relaxed 37 defect structures with PBEsol, and then, with r²SCAN+rVV10, the best at each charge that the defect held. A relaxation stops, often at its first step in the second functional, once it is predicted to gain under 4 meV more in the first or 8 meV in the second (16 after its first step), and that gain is counted. One that runs out of steps may have up to 50 meV left. The size correction (after Kumagai and Oba) uses a static permittivity of 7.9. Of the structures in PBEsol, 16 began from random distortions, at charges of +1 and −1, and nine of these came to no usable end. Where PBEsol left other forms near the best there, the lowest few were relaxed in r²SCAN+rVV10 too. Last, three in PBEsol began from the best structure of a nearby charge. That stage found no clearly lower state that is counted.", "This Li has no valence electron left to give once the defect's charge is −1, so at +1 the further holes are on the host's atoms.", "Only the nearest neighbours are listed, so longer bonds may be left out.", "Every value leaves out spin–orbit coupling, which in r²SCAN+rVV10 narrows the host's gap by 0.26 eV (11%).", "The host was relaxed with its symmetry kept. On a coarser k-mesh that both codes took, VASP's gap with the supercell's PAW files differs from our DFT code's in HSE06 by −0.081 eV (−3.0%), and in DD-RSH-CAM by −0.085 eV (−2.5%). The conduction-band bottom is set by our DFT code's gap, so depths below it from VASP's cells would change by as much against VASP's own.", "DD-RSH-CAM's share of exact exchange comes from the electronic permittivity in r²SCAN, and wasn't made self-consistent. Fitted to the screening in the random-phase approximation on r²SCAN's bands, its inverse range is 1.11 Å⁻¹.", "The search can still miss a lower structure. In 91 settled defects of a random sample, twelve further random starting structures at each charge that they held lowered the least energy at some Fermi level by over 0.1 eV in 11, in r²SCAN's first supercell. The median of those falls was 0.4 eV (17% of the gap), and the largest 1.9 eV. Counting unstable charges too, 27 of 424 states fell by over 0.1 eV. This record's values include no such further random structures.", "To scale any error here, 0.1 eV is 3.6% of this crystal's gap in HSE06. The tests and other runs of ours that the methods' notes cite mostly used earlier builds of the programs."], "on r²SCAN+rVV10": ["Aligned by the mean electrostatic potential, HSE06's valence-band top lies 0.29 eV below r²SCAN+rVV10's, and its conduction-band bottom 0.06 eV above r²SCAN+rVV10's, whose gap is 2.40 eV with the supercell's settings. Unless it is said below, a deep level stays put while those edges move, so its depth changes by that edge's shift.", "With r²SCAN+rVV10, VASP also relaxed the states that are stable or nearly so in a larger supercell, of 96 atoms whose images lie 15.8 Å apart, and corrected them likewise. That changed their energies by −0.06 eV at +1, −0.02 eV at 0 with the hole trapped and −0.01 eV at −1. The results include those changes, while the structures and the relaxation that follows a capture are the first cell's. Any other charge takes the change of the nearest one that was repeated without a trapped carrier. Counting from the valence-band top, the first cell alone gave (+1/0) unsettled at 0.03 eV; (0/−1) at 0.57 eV.", "The level (+1/0) isn't settled, since if the localised hole comes out too deep, it comes out too near the valence band. The crossing (+1/−1) doesn't depend on that, and lies 0.32 eV above the valence-band top. At the level (0/−1) the hole is localised on a single Te (one with 1 Cd, 1 Li and 2 Mg neighbours). Its energy is taken from the orbital that it empties, in the distorted cell with that orbital filled, since r²SCAN would spread it out, and moves with the valence-band top from r²SCAN to HSE06.", "At a charge of −1, it has 4 Te at 2.72 Å, where Mg had 4 Te at 2.79 Å. At a charge of +1, it has 4 Te at 2.61 to 2.80 Å, where Mg had 4 Te at 2.79 Å, and lies 0.6 Å off the site, and 2 Te atoms have moved 0.8 to 0.9 Å off their sites, and two Te have formed a bond of 2.86 Å. At a charge of 0 the defect has the localised hole. 68% of its orbital is on one Te, with 7% on another Te, 4.3 Å away. The first Te's bond to Li, of 2.73 Å, lengthens by 0.62 Å, its 2 bonds to Mg, of 2.75 Å, lengthen by 0.08 Å, and its bond to Cd, of 2.80 Å, lengthens by 0.09 Å. The Te moves 0.44 Å relative to those neighbours.", "These energies put the crystal 1 meV per atom above its competing phases of other formulas, which is within the functional's error, so it is taken as level with them, which narrows the chemical potentials' range or fixes them.", "At a charge of 0 the defect can capture an electron from the conduction-band bottom, which frees 2.18 eV. The atoms then move, by 5.8 amu^½ Å in mass-weighted distance, and give 0.55 eV to phonons, so the emission peaks at 1.63 eV. Of that relaxation, 0.10 eV is the correction for the cell's size, mostly for the ions' polarisation beyond it. The motion and its forces are only those within the cell. By the forces that set off that motion, the phonons' mean energy is 22 meV, and so the Huang–Rhys factor is 26. That makes the band 0.26 eV wide at half its height in the cold, and 0.41 eV at 300 K. The two states' parabolas cross 1.2 eV up, which is the classical barrier to capture without light. Any error in HSE06's gap passes into these energies. Stiff modes rule the phonons' mean energy, so the Huang–Rhys factor is a lower bound. In our tests of an earlier version of this method in GaN, emission peaks were 0.15 to 0.9 eV too low, or 4 to 26% of its gap.", "These numbers aren't settled, and are only for information. Counted from the valence-band top, the runs put the level (+1/0) at 0.07 eV.", "With the Fermi level less than 1.10 eV below the conduction-band bottom its energy is below zero, so it would form until it had pushed the Fermi level back.", "The charge 0 is stable by only 0.25 eV, which is within this method's error, so it may not be stable at all. HSE06 often makes so wide a gap too narrow, by a few tenths of an eV or, in the widest, by over 2 eV, so levels may lie further from one edge or both than is given, and one just inside the true gap may be missed. The edges' error also passes into the formation energies of charged states, and of those with a shallow or localised carrier.", "The chemical potentials rest on energies at 0 K in r²SCAN+rVV10, by our DFT code, of the elements, the host and any competing phases, each relaxed within its symmetry and searched for lower magnetic states in small cells. Those phases were picked from lists of known and predicted crystals by earlier calculations and learned potentials' estimates, so one may have been missed. Unmeasured cells that seem to be only the host with a little of the guest weren't counted."], "on HSE06": ["Our DFT code then relaxed the perfect cell and four of the defect's structures in HSE06, on the same lattice but without dispersion forces. The perfect cell's atoms hardly moved. The valence-band top and the gap of 2.75 eV are HSE06's by our DFT code for the crystal's own cell, whose atoms were relaxed likewise, but on a k-mesh and with its symmetry kept. That hardly changed the gap.", "At each structure's end our DFT code searched for a lower electronic state, with the net spin free. The atoms were held in that search, so it can miss a state that is lower only once they have moved. For the states that count it found none more than 0.03 eV lower.", "With r²SCAN+rVV10, VASP also relaxed the states that are stable or nearly so in a larger supercell, of 96 atoms whose images lie 15.8 Å apart, and corrected them likewise. That changed their energies by −0.06 eV at +1, −0.02 eV at 0 and −0.01 eV at −1. HSE06 wasn't run in that cell, and its energies at those charges are given the same changes. Any other charge takes the change of the nearest one that was repeated without a trapped carrier. Where its own hole is spread and not trapped, that state takes the change of the one without it.", "As the Fermi level rises through the gap, the defect's charge goes from +1 to −1. (+1/−1) lies 0.41 eV above the valence-band top and 2.34 eV below the conduction-band bottom. It takes more than one electron at once (negative U), and there the charge 0 lies 0.20 eV higher.", "Counting from the valence-band top, the study from r²SCAN+rVV10's energies, in the same gap, has (+1/0) unsettled at 0.07 eV; (0/−1) at 0.58 eV. That study's energy at a charge of 0 isn't plain r²SCAN's, whose self-interaction tends to spread a carrier. The trapped hole's energy is taken from its orbital, as calculated in the same structure without that carrier.", "At a charge of −1, it has 4 Te at 2.72 Å, where Mg had 4 Te at 2.79 Å. At a charge of +1, it has 4 Te at 2.60 to 2.79 Å, where Mg had 4 Te at 2.79 Å, and lies 0.5 Å off the site, and 2 Te atoms have moved 0.9 Å off their sites, and two Te have formed a bond of 2.80 Å.", "The defect's own relaxation in HSE06 gained 0.02 eV at +1, 0.00 eV at 0 and 0.00 eV at −1. With self-interaction taken out, the study in r²SCAN traps a hole 0.58 eV from the valence-band top, at a charge of 0. Methods can differ by half an eV or more on such a carrier, even on one structure.", "The following capture's numbers are only for information, and aren't settled, since one of its two states isn't counted as stable. At a charge of 0 the defect can capture an electron from the conduction-band bottom, which frees 2.54 eV. The atoms then move, by 5.8 amu^½ Å in mass-weighted distance, and give 0.55 eV to phonons, so the emission peaks at 1.99 eV. Of that relaxation, 0.10 eV is the correction for the cell's size, mostly for the ions' polarisation beyond it. The motion and its forces are only those within the cell. By the forces that set off that motion, the phonons' mean energy is 21 meV, and so the Huang–Rhys factor is 26. That makes the band 0.25 eV wide at half its height in the cold, and 0.41 eV at 300 K. The two states' parabolas cross 1.8 eV up, which is the classical barrier to capture without light. Any error in HSE06's gap passes into these energies. This capture is at the level (0/−1), 0.21 eV above the valence-band top and 2.54 eV below the conduction-band bottom. That isn't among the levels above, since the state at a charge of 0 misses being stable by 0.20 eV where it comes nearest. In that state, with one unpaired electron and 63% of the atoms' spin on one Te, it has 3 Te at 2.68 Å, where Mg had 4 Te at 2.79 Å (of which 1 Te is now 3.34 Å away).", "HSE06 often makes so wide a gap too narrow, by a few tenths of an eV or, in the widest, by over 2 eV, so levels may lie further from one edge or both than is given, and one just inside the true gap may be missed."], "on DD-RSH-CAM": ["Our DFT code then relaxed the perfect cell and four of the defect's structures in DD-RSH-CAM, on the same lattice but without dispersion forces. The perfect cell's atoms moved by up to 0.01 Å, which gained 0.00 eV, and the defect's structures were given the same moves beforehand. The valence-band top and the gap of 3.36 eV are DD-RSH-CAM's by our DFT code for the crystal's own cell, whose atoms were relaxed likewise, but on a k-mesh and with its symmetry kept. That narrowed the gap by 0.01 eV. DD-RSH-CAM's share of exact exchange falls from 100% at short range to 18% at long range, which is the inverse of the crystal's electronic permittivity, and is half way between at 0.4 Å.", "At each structure's end our DFT code searched for a lower electronic state, with the net spin free. The atoms were held in that search, so it can miss a state that is lower only once they have moved. For the states that count it found none more than 0.03 eV lower.", "With r²SCAN+rVV10, VASP also relaxed the states that are stable or nearly so in a larger supercell, of 96 atoms whose images lie 15.8 Å apart, and corrected them likewise. That changed their energies by −0.06 eV at +1, −0.02 eV at 0 and −0.01 eV at −1. DD-RSH-CAM wasn't run in that cell, and its energies at those charges are given the same changes. Any other charge takes the change of the nearest one that was repeated without a trapped carrier. Where its own hole is spread and not trapped, that state takes the change of the one without it.", "As the Fermi level rises through the gap, the defect's charge goes from +1 to −1. (+1/−1) lies 0.69 eV above the valence-band top and 2.66 eV below the conduction-band bottom. It takes more than one electron at once (negative U), and there the charge 0 lies 0.20 eV higher.", "Counting from the valence-band top, the study from r²SCAN+rVV10's energies, in HSE06's gap of 2.8 eV, has (+1/0) unsettled at 0.07 eV; (0/−1) at 0.58 eV. That puts (0/−1) 2.18 eV below HSE06's conduction-band bottom. That study's energy at a charge of 0 isn't plain r²SCAN's, whose self-interaction tends to spread a carrier. The trapped hole's energy is taken from its orbital, as calculated in the same structure without that carrier.", "At a charge of −1, it has 4 Te at 2.72 Å, where Mg had 4 Te at 2.78 Å. At a charge of +1, it has 4 Te at 2.60 to 2.80 Å, where Mg had 4 Te at 2.78 Å, and lies 0.5 Å off the site, and 2 Te atoms have moved 0.9 Å off their sites, and two Te have formed a bond of 2.79 Å.", "The defect's own relaxation in DD-RSH-CAM gained 0.02 eV at +1, 0.00 eV at 0 and 0.00 eV at −1. With self-interaction taken out, the study in r²SCAN traps a hole 0.58 eV from the valence-band top, at a charge of 0. Methods can differ by half an eV or more on such a carrier, even on one structure.", "The following capture's numbers are only for information, and aren't settled, since one of its two states isn't counted as stable. At a charge of 0 the defect can capture an electron from the conduction-band bottom, which frees 2.86 eV. The atoms then move, by 5.8 amu^½ Å in mass-weighted distance, and give 0.55 eV to phonons, so the emission peaks at 2.31 eV. Of that relaxation, 0.10 eV is the correction for the cell's size, mostly for the ions' polarisation beyond it. The motion and its forces are only those within the cell. By the forces that set off that motion, the phonons' mean energy is 22 meV, and so the Huang–Rhys factor is 26. That makes the band 0.26 eV wide at half its height in the cold, and 0.41 eV at 300 K. The two states' parabolas cross 2.4 eV up, which is the classical barrier to capture without light. Any error in DD-RSH-CAM's gap passes into these energies. This capture is at the level (0/−1), 0.49 eV above the valence-band top and 2.86 eV below the conduction-band bottom. That isn't among the levels above, since the state at a charge of 0 misses being stable by 0.20 eV where it comes nearest. In that state, with one unpaired electron and 66% of the atoms' spin on one Te, it has 3 Te at 2.68 Å, where Mg had 4 Te at 2.78 Å (of which 1 Te is now 3.34 Å away)."]}, "run_times": ["HSE06 single point, with a search for lower states, in our DFT code, 2 runs (48 atoms): 98 to 327 s each on 8 vCPUs (AMD EPYC, Intel Xeon).", "HSE06 relaxation, with a search for lower states, in our DFT code, 5 runs (48 atoms): 208 to 945 s each on 8 vCPUs (AMD EPYC, Intel Xeon).", "HSE06 band edges of the host in our DFT code (8 atoms): 6 s on 16 vCPUs (AMD EPYC).", "HSE06 relaxation of the host's own cell in our DFT code (8 atoms): 12 s on 8 vCPUs (Intel Xeon).", "HSE06 band edges of the host in our DFT code (8 atoms): 13 s on 8 vCPUs (Intel Xeon).", "DD-RSH-CAM single point, with a search for lower states, in our DFT code, 2 runs (48 atoms): 392 to 437 s each on 8 vCPUs (Intel Xeon).", "DD-RSH-CAM relaxation, with a search for lower states, in our DFT code, 5 runs (48 atoms): 378 to 2,840 s each on 8 vCPUs (Intel Xeon).", "DD-RSH-CAM band edges of the host in our DFT code (8 atoms): 9 s on 16 vCPUs (AMD EPYC).", "DD-RSH-CAM relaxation of the host's own cell in our DFT code (8 atoms): 51 s on 8 vCPUs (Intel Xeon).", "DD-RSH-CAM band edges of the host in our DFT code (8 atoms): 52 s on 8 vCPUs (Intel Xeon).", "HSE06 single point of a reference in our DFT code, 2 runs (1 to 2 atoms): 7 to 17 s each on 8 vCPUs (AMD EPYC).", "r²SCAN+rVV10 single point, with a search for lower states, in our DFT code, 4 runs (48 atoms): 42 to 169 s each on 8 vCPUs (AMD EPYC, Intel Xeon).", "r²SCAN+rVV10 single point of a reference in our DFT code, 2 runs (1 to 2 atoms): 3 to 4 s each on 8 vCPUs (AMD EPYC)."]}